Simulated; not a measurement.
{"formula": "CaGe(BO3)2", "space_group": "R-3", "property": "point defect", "of": {"defect": "Al on Ge's site"}, "method": {"name": "HSE06 supercell at one k-point, with the atoms held where r²SCAN left them after a search in PBEsol, and corrected for its size", "program": "VASP 6.6.1, with our DFT code for the band gap and the permittivities, and pydefect 0.10.1 for the correction", "known_error": "Only two deep acceptors' levels were checked, which were 0.06 and 0.13 eV deeper than measured; it binds localised holes less deeply than our study in r²SCAN, by up to 2 eV in the widest gaps."}, "notes": ["Charges from +1 to −1 were calculated, in a supercell of 110 atoms whose images lie 10.8 Å apart. There, at one mean-value k-point, away from Γ, VASP relaxed eight defect structures with PBEsol, and then, with r²SCAN, the best at each charge that the defect held. A relaxation stops, often at its first step in the second functional, once it is predicted to gain under 4 meV more in the first or 8 meV in the second, and that gain is counted. One that runs out of steps may have up to 50 meV left. The size correction (after Kumagai and Oba) uses a static permittivity of 7.5 to 9.4 by axis.", "Only the nearest neighbours are listed, so longer bonds may be left out.", "The remaining notes are on the crystal's structure and ground state.", "The gap in r²SCAN is typically 20 to 30% too narrow, by our tests."], "caution": "Some of these results are doubtful; see the notes after them.", "values": {"host_band_gap_eV": 6.7, "stable_charges": [0, -1], "further_charges_may_be_stable": true, "transition_levels": [{"charges": "0/-1", "above_valence_band_eV": 0.93, "below_conduction_band_eV": 5.77}]}, "structure": {"cell": {"a": 4.708, "c": 15.637}, "sites": [["Ca", "3a", 0, 0, 0], ["Ge", "3b", 0, 0, 0.5], ["B", "6c", 0, 0, 0.2335], ["O", "18f", 0.0207, 0.4013, 0.9042]], "relaxed_in": "r²SCAN", "starting_structure": "a calculated one, made by putting other elements into a structure from the Materials Project or the Crystallography Open Database and relaxing it with the learned potential PET-OMat"}, "ground_state": {"method": "r²SCAN", "program": "our DFT code", "energy_above_hull_meV_per_atom": 6, "magnetic_order": "none"}, "notes_on_the_results": {"notes": ["VASP then ran HSE06 on three of the defect's structures and on the perfect cell, with the atoms held. Those are the states that were stable in r²SCAN or might become so, and the hybrid hasn't tested any other charge. The valence-band top is the perfect cell's highest level, moved by r²SCAN's step from its k-point to the true top, and the gap of 6.7 eV is HSE06's by our DFT code.", "As the Fermi level rises through the gap, the defect's charge goes from 0 to −1. (0/−1) lies 0.93 eV above the valence-band top and 5.77 eV below the conduction-band bottom. No positive state was found to be stable in the gap (but no starting structure put a second hole into the first one's distortion).", "Counting from the valence-band top, the study from r²SCAN's energies, in the same gap, has (0/−1) at 1.71 eV. That study's energy at a charge of 0 isn't plain r²SCAN's, whose self-interaction tends to spread a carrier. The trapped hole's energy is taken from its orbital, as calculated in the same structure without that carrier.", "At a charge of −1, it has 6 O at 1.91 Å, where Ge had 6 O at 1.89 Å. At a charge of 0, with one unpaired electron and 71% of the atoms' spin on one O, it has 6 O at 1.83 to 2.11 Å, where Ge had 6 O at 1.89 Å.", "With self-interaction taken out, the study in r²SCAN traps a hole 1.71 eV from the valence-band top, at a charge of 0. Methods can differ by half an eV or more on such a carrier, even on one structure.", "HSE06 often makes so wide a gap too narrow, by a few tenths of an eV or, in the widest, by over 2 eV, so levels may lie further from one edge or both than is given, and one just inside the true gap may be missed."]}, "run_times": {"this_property": ["Our DFT code, r²SCAN single point (10 atoms, 100 k-points): 3 s on 4 vCPUs (Intel Xeon 6975P-C).", "Our DFT code, HSE06 single point with band energies (10 atoms, 4×4×4 k-mesh, bands at 1 k-point): 20 s on 16 vCPUs (Intel Xeon).", "Our DFT code, r²SCAN single point with band energies (10 atoms, 196 k-points, bands at 4 k-points): 4 s on 4 vCPUs (AMD EPYC).", "Our DFT code, r²SCAN DFPT Γ-point phonons, permittivity and Born charges with their ground state (10 atoms, 100 k-points, further k-points of its own for the field's response): 17 s on 4 vCPUs (Intel Xeon 6975P-C).", "pydefect, finite-size charge corrections, 14 runs: 2 to 7 s each on 4 vCPUs (AMD EPYC), summing to 50 s.", "Its runs, timed or not, include those on the perfect crystal, and the semilocal search for the defect's structures."]}}